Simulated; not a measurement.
{"formula": "C3H12N12O3", "space_group": "P-1", "property": "refractive index and optical absorption", "method": {"name": "r²SCAN+rVV10 by independent particles, moved to HSE06's gap, without excitons, local fields, phonons or spin–orbit coupling", "program": "dft", "known_error": "In our tests on three crystals of molecules or rare-gas atoms the refractive index was 6 to 9% too high, partly because their relaxed cells are denser than the measured ones."}, "notes": ["Local fields, which are strong in a molecule or a molecular ion, would lower the index most along its bonds, and can halve the birefringence, though they hardly changed a carbonate's.", "The onsets rest on HSE06's gap, which is too narrow in such crystals, and leave out excitons, which lower a real edge and so take back much of that error, or reverse it. In our two tests, that gap lay 0.3 and 0.4 eV above the measured edge of absorption.", "Coordinates of k are in the reciprocal axes of the conventional cell.", "The remaining notes are on the crystal's structure and ground state.", "In a crystal of molecules, the gap in r²SCAN+rVV10 was typically 35 to 45% narrower than by G₀W₀ in our tests."], "values": {"refractive_index_at_long_wavelengths": 1.71, "electronic_permittivity": 2.92, "refractive_index_at_589_nm": 1.74, "refractive_index_at_589_nm_by_polarisation": {"at 19° from a": 1.58, "at 41° from b": 1.78, "at 12° from c": 1.86}, "birefringence_at_long_wavelengths": 0.248, "birefringence_at_589_nm": 0.285, "abbe_number": 27, "onset_of_direct_absorption_at_1_per_μm_eV": 4.58, "onset_above_band_gap_eV": 0.07, "onset_of_direct_absorption_at_10_per_μm_eV": 4.62, "direct_absorption_at_589_nm_per_μm": 0, "efficiency_of_an_ideal_solar_cell_0.5_μm_thick_by_direct_absorption_percent": 0.0}, "structure": {"cell": {"a": 6.704, "b": 7.78, "c": 10.462, "alpha": 105.24, "beta": 97.61, "gamma": 98.4}, "sites": [["C", "2i", 0.0285, -0.0048, 0.1814], ["C", "2i", 0.263, 0.1207, 0.5192], ["C", "2i", 0.2618, 0.5313, 0.66], ["H", "2i", 0.0663, 0.2437, 0.7804], ["H", "2i", 0.1788, 0.8657, 0.8769], ["H", "2i", 0.1749, -0.0124, 0.5095], ["H", "2i", 0.1897, 0.3803, 0.2177], ["H", "2i", 0.2091, 0.285, 0.0592], ["H", "2i", 0.2673, 0.7104, 0.162], ["H", "2i", 0.2789, 0.7766, 0.328], ["H", "2i", 0.3312, 0.1053, 0.2008], ["H", "2i", 0.3583, 0.1753, 0.6185], ["H", "2i", 0.3522, 0.1161, 0.4392], ["H", "2i", 0.3879, 0.0004, 0.7572], ["H", "2i", 0.4334, 0.1457, 0.9095], ["O", "2i", 0.1096, 0.2328, 0.5064], ["O", "2i", 0.2691, 0.5213, 0.9844], ["O", "2i", 0.4093, 0.7354, 0.9075], ["N", "2i", 0.0584, 0.853, 0.2246], ["N", "2i", 0.1618, 0.9837, 0.8566], ["N", "2i", 0.1379, 0.2696, 0.1364], ["N", "2i", 0.1845, 0.1173, 0.1726], ["N", "2i", 0.2007, 0.4086, 0.5359], ["N", "2i", 0.229, 0.4703, 0.7667], ["N", "2i", 0.2342, 0.4869, 0.4397], ["N", "2i", 0.2572, 0.8153, 0.2422], ["N", "2i", 0.3056, 0.5799, 0.8885], ["N", "2i", 0.326, 0.0875, 0.8245], ["N", "2i", 0.314, 0.6544, 0.5024], ["N", "2i", 0.3358, 0.6886, 0.6381]], "relaxed_in": "r²SCAN+rVV10", "starting_structure": "a measured one from the Crystallography Open Database"}, "ground_state": {"method": "r²SCAN+rVV10", "program": "dft", "energy_above_hull_meV_per_atom": 450, "magnetic_order": "none"}, "notes_on_the_results": {"notes": ["Every transition is moved up by 1.03 eV, which makes the least direct gap 4.58 eV, as in HSE06. The band gap in HSE06 is 4.50 eV, and without phonons nothing is absorbed between the two.", "The transition across r²SCAN+rVV10's least direct gap, at the zone-boundary point k = (0, 0.5, 0), is forbidden or nearly so: its Kane energy 2|p|²/m is under 0.01 eV. The first transition at that point whose mean Kane energy is 1 eV or more lies 0.22 eV higher. But absorption is strong just above that gap, so the transition across the least direct gap doesn't describe the edge.", "Some polarisation reaches 1 per μm at 4.58 eV, and at 4.85 eV all of them do, a spread of 0.28 eV. The first polarisation lies nearly perpendicular to the ab plane and the last at 39° from a, 87° apart.", "Up to 12 eV, the mean ε₂, smoothed by 0.1 eV, has 5 peaks, of which the lowest in energy and the most prominent are 3.6 at 4.8 eV, 1.5 at 6.3 eV, 2.5 at 7.3 eV and 1.2 at 8.9 eV.", "The remaining notes are on the crystal's structure and ground state.", "Its volume ends 7% smaller than in the measured structure from which it began. The calculation leaves out thermal and zero-point expansion.", "Another structure of this formula, a measured one (COD 7051677) in space group P-1 too, made of separate CH₆ON₃, C₂N₁₀ and H₂O groups, lies 233 meV per atom below the crystal."]}, "run_times": {"this_property": ["HSE06 single point with band energies (60 atoms, 12 k-points, bands at 8 k-points): 23 s on 16 vCPUs (AMD EPYC).", "r²SCAN+rVV10 single point with independent-particle optics (60 atoms, 45 k-points, 235 bands, k·p interpolation between the k-points): 36 s on 16 vCPUs (AMD EPYC).", "r²SCAN+rVV10 single point with independent-particle optics (60 atoms, 45 k-points, 1 k-point for the optics, 87 empty bands): 37 s on 16 vCPUs (Intel Xeon).", "Together these used 26 vCPU-minutes."]}}